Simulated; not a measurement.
{"formula": "CaZnF4", "space_group": "I4_1/a", "property": "point defect", "of": {"defect": "Al on Zn's site"}, "method": {"name": "r²SCAN supercell at one k-point, searched from several starting structures in PBEsol, corrected for its size, and set against HSE06's band edges", "program": "VASP 6.6.1, with our DFT code for the band edges and the permittivity, and pydefect 0.10.1 for the correction", "known_error": "Twenty donors' levels were 0.15 eV from measured ones on average, but the seven deeper than 0.1 eV were 0.4 off and the worst 1.4; formation energies were 0.5 eV off for Schottky and Frenkel pairs, nearly all in halides, and a like calculation of neutral oxygen vacancies was 0.8 eV off."}, "notes": ["Charges from +1 to −1 were calculated, in a supercell of 60 atoms whose images lie 10.0 Å apart. There, at one mean-value k-point, away from Γ, VASP relaxed nine defect structures with PBEsol, and then, with r²SCAN, the best at each charge that the defect held. A relaxation stops, often at its first step in the second functional, once it is predicted to gain under 4 meV more in the first or 8 meV in the second, and that gain is counted. One that runs out of steps may have up to 50 meV left. The size correction (after Kumagai and Oba) uses a static permittivity of 10.9 to 13.0 by axis.", "The remaining notes are on the crystal's structure and ground state.", "The gap of a halide in r²SCAN is typically 25 to 35% too narrow, by our tests."], "caution": "Some of these results are doubtful; see the notes after them.", "structure": {"origin_choice": 2, "cell": {"a": 5.256, "c": 10.988}, "sites": [["Ca", "4a", 0, 0.25, 0.125], ["Zn", "4b", 0, 0.25, 0.625], ["F", "16f", 0.1795, 0.0095, 0.2857]], "relaxed_in": "r²SCAN", "starting_structure": "a measured one from the Crystallography Open Database"}, "values": {"host_band_gap_eV": 7.75, "stable_charges": [1, 0, -1], "transition_levels": [{"charges": "+1/0", "above_valence_band_eV": 6.59, "below_conduction_band_eV": 1.16, "kind": "electron localised at the defect"}, {"charges": "0/-1", "above_valence_band_eV": null, "below_conduction_band_eV": null}], "formation_energy_with_fermi_level_at_valence_band_top_eV": {"+1": -4.75, "0": 1.85, "-1": 9.24}, "formation_energy_with_fermi_level_in_mid_gap_eV": -0.87, "growth_for_these_energies": {"favours_the_defect": "most", "chemical_potentials_from_elements_at_0_K_eV": {"Al": -3.82, "Zn": 0.0}, "in_equilibrium_with": ["the phases into which the crystal would decompose, in its place", "elemental Zn", "solid ZnF₂ from the Materials Project", "solid AlF₃ from the Materials Project"]}, "unpaired_electrons": {"+1": 0, "0": 1, "-1": 0}, "capture_of_a_carrier": {"charge_before": 0, "captures": "hole", "zero_phonon_line_eV": 6.59, "relaxation_energy_eV": 2.33, "mean_phonon_energy_meV": 42, "huang_rhys_factor": 55.3, "classical_barrier_to_nonradiative_capture_eV": 1.95, "emission_peak_if_radiative_eV": 4.26, "emission_width_at_300_K_eV": 0.9}}, "ground_state": {"method": "r²SCAN", "program": "our DFT code", "energy_above_hull_meV_per_atom": 13, "magnetic_order": "none"}, "notes_on_the_results": {"notes": ["Aligned by the mean electrostatic potential, HSE06's valence-band top lies 1.22 eV below r²SCAN's, and its conduction-band bottom 0.50 eV above r²SCAN's, whose gap is 6.03 eV with the supercell's settings. Unless it is said below, a deep level stays put while those edges move, so its depth changes by that edge's shift.", "At the level (+1/0) the electron is localised on a single Zn (one with 4 F neighbours). Its energy is taken from the orbital that it fills, in the distorted cell with that orbital empty, since r²SCAN would spread it out, and moves with the conduction-band bottom from r²SCAN to HSE06. The level (0/−1) isn't settled, since if the localised electron comes out too deep, it comes out too near the conduction band. The crossing (+1/−1) doesn't depend on that, and lies 6.99 eV above the valence-band top.", "At a charge of +1, it has 5 F at 1.74 to 2.00 Å, where Zn had 4 F at 1.93 Å, and lies 0.3 Å off the site. At a charge of −1, it has 4 F at 1.81 Å, where Zn had 4 F at 1.93 Å, and lies 0.6 Å off the site, and one F atom has moved 1.3 Å away from the defect's site. At a charge of 0 the defect has the localised electron. 59% of its orbital is on one Zn, with 29% in all on four F nearby. The Zn's 4 bonds to F, of 1.91 to 1.95 Å, lengthen by between 0.18 and 0.51 Å.", "These energies put the crystal 13 meV per atom above its competing phases of other formulas, which is within the functional's error, so it is taken as level with them, which narrows the chemical potentials' range or fixes them.", "At a charge of 0 the defect can capture a hole from the valence-band top, which frees 6.59 eV. The atoms then move, by 6.7 amu^½ Å in mass-weighted distance, and give 2.33 eV to phonons, so the emission peaks at 4.26 eV. Of that relaxation, 0.66 eV is the correction for the cell's size, mostly for the ions' polarisation beyond it. The motion and its forces are only those within the cell. By the forces that set off that motion, the phonons' mean energy is 42 meV, and so the Huang–Rhys factor is 55. That makes the band 0.74 eV wide at half its height in the cold, and 0.90 eV at 300 K. The two states' parabolas cross 1.9 eV up, which is the classical barrier to capture without light. Any error in HSE06's gap passes into these energies. Stiff modes rule the phonons' mean energy, so the Huang–Rhys factor is a lower bound. The hole is taken from its band's edge, though by this method it first traps itself in this crystal, by 1.55 eV, which would lower the zero-phonon line by as much. In our tests in GaN, this method's emission peaks were 0.15 to 0.9 eV too low.", "At a charge of −1 the extra electrons spread widely from each of the search's usual starting structures that settled in PBEsol, whose conduction band lies too low. So two distorted starting structures were relaxed again at a k-point where that band lies 0.88 eV higher. The lowest structure that kept those electrons localised was relaxed in r²SCAN at the usual k-point, and kept them there too.", "By this method an electron also traps itself in the perfect crystal, by 0.63 eV, so no more than the rest of its depth binds it to the defect.", "These numbers aren't settled, and are only for information. Counted from the valence-band top, the runs put the level (0/−1) at 7.40 eV.", "F₂ is taken as no richer than at 1000 K and 1 bar, and all else is at 0 K. With the Fermi level less than 4.75 eV above the valence-band top its energy is below zero, so it would form until it had pushed the Fermi level back.", "The charge 0 may not be stable, since its electron moves with a band edge that may lie far beyond HSE06's. Only the nearest neighbours are listed, so longer bonds may be left out. HSE06 often makes so wide a gap too narrow, by a few tenths of an eV or, in the widest, by over 2 eV, so levels may lie further from one edge or both than is given, and one just inside the true gap may be missed. The edges' error also passes into the formation energies of charged states, and of those with a shallow or localised carrier.", "The remaining notes are on the crystal's structure and ground state.", "Learned potentials relaxed some other structures of this formula and put them higher, and DFT didn't calculate them, so one may still be lower."]}, "run_times": {"this_property": ["Our DFT code, r²SCAN single point (12 atoms, 75 k-points): 7 s on 4 vCPUs (AMD EPYC).", "Our DFT code, HSE06 single point (12 atoms, 32 k-points): 13 s on 16 vCPUs (AMD EPYC).", "Our DFT code, r²SCAN single point with band energies (12 atoms, 128 k-points, bands at 4 k-points): 6 s on 4 vCPUs (AMD EPYC).", "Our DFT code, r²SCAN DFPT Γ-point phonons, permittivity and Born charges with their ground state (12 atoms, 75 k-points, further k-points of its own for the field's response): 14 s on 16 vCPUs (AMD EPYC).", "pydefect, finite-size charge corrections, 15 runs: 2 to 3 s each on 4 vCPUs (Intel Xeon), summing to 31 s.", "Its runs, timed or not, include those on the perfect crystal, and any on an element, but not those behind its hull of competing phases."]}}